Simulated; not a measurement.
{"formula": "Mg4CdSe5", "space_group": "P3m1", "property": "Bader charges", "method": {"name": "r²SCAN+rVV10, with Bader's analysis of the density", "program": "our DFT code", "known_error": "In our tests on over 100 crystals, our DFT code's and VASP's mean charges of an element differed by 0.01 e in the median, and by about 0.3 e at most, in perchlorates, where our DFT code's match a calculation with all the electrons."}, "notes": ["Sites are numbered by element in the order of the structure's list, and are given only where an element's atoms differ by 0.05 e or more.", "A Bader charge is not an oxidation state: in a salt it's usually smaller, and in an alloy it also counts how the atoms share the space.", "Our own script averages the atoms' charges, and gives any maximum of the density on a bond between two like atoms of a non-metal or metalloid to those atoms.", "The remaining notes are on the crystal's structure and ground state.", "The gap in r²SCAN+rVV10 is typically 20 to 30% too narrow, by our tests."], "values": {"mean_charges_e": {"Mg": 1.65, "Cd": 0.82, "Se": -1.48}, "charges_of_unlike_sites_e": {"Se1": -1.65, "Se2": -1.65, "Se3": -1.65, "Se4": -1.02, "Se5": -1.02, "Se6": -1.65, "Se7": -1.65, "Se8": -1.65, "Se9": -1.45, "Se10": -1.44}, "mean_basin_volumes_Å3": {"Mg": 6.8, "Cd": 21.6, "Se": 43.3}}, "structure": {"cell": {"a": 4.232, "c": 34.205}, "sites": [["Mg", "1a", 0, 0, 0], ["Mg", "1a", 0, 0, 0.1974], ["Mg", "1a", 0, 0, 0.395], ["Mg", "1a", 0, 0, 0.5926], ["Mg", "1a", 0, 0, 0.7964], ["Mg", "1b", "1/3", "2/3", 0.0986], ["Mg", "1b", "1/3", "2/3", 0.2962], ["Mg", "1b", "1/3", "2/3", 0.4938], ["Cd", "1b", "1/3", "2/3", 0.6932], ["Cd", "1b", "1/3", "2/3", 0.8968], ["Se", "1a", 0, 0, 0.1222], ["Se", "1a", 0, 0, 0.3198], ["Se", "1a", 0, 0, 0.5174], ["Se", "1a", 0, 0, 0.7212], ["Se", "1a", 0, 0, 0.9248], ["Se", "1b", "1/3", "2/3", 0.0234], ["Se", "1b", "1/3", "2/3", 0.221], ["Se", "1b", "1/3", "2/3", 0.4186], ["Se", "1b", "1/3", "2/3", 0.6158], ["Se", "1b", "1/3", "2/3", 0.8194]], "relaxed_in": "r²SCAN+rVV10", "starting_structure": "a calculated one from the Alexandria database"}, "ground_state": {"method": "r²SCAN+rVV10", "program": "our DFT code", "energy_above_hull_meV_per_atom": 17, "magnetic_order": "none"}, "run_times": {"this_property": ["Our DFT code, r²SCAN+rVV10 single point with Bader charges (20 atoms, 144 k-points): 25 s on 16 vCPUs (AMD EPYC)."]}}